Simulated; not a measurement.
{"formula": "MnNi5Pt6", "space_group": "Cmmm", "property": "magnetocrystalline anisotropy and orbital moments", "method": {"name": "r²SCAN with spin–orbit coupling, in the projected form, by second variation, summed by tetrahedra", "program": "dft", "known_error": "On 20 ferromagnetic metals in our tests, given their measured structures and orders, it had the measured easy direction for 16 and the anisotropy constant within a factor of two for 10, but another order can reverse its sign. r²SCAN has no unique form for spins that can tilt. On 60 random magnets with small cells, in the DFT code but with smearing, older PAW data and coarser k-meshes, the spin–orbit part in its multicollinear form, which we trust less, differed from the projected form's by a median of 21%, and had the other sign for 6. In the projected form, second variation came within 10% of self-consistent runs for 56 of the 58 of those that had both."}, "notes": ["The anisotropy field is 2K/M, the magnetic hardness is √(K/μ₀M²), and the bound on the energy product is for a coercivity as large as that field.", "With so heavy an element, second variation can be a third off a self-consistent result.", "The anisotropy is for 0 K, and includes the dipolar energy. We haven't tested the orbital moments against measurements.", "An element's sites are numbered as they come in the structure.", "The remaining notes are on the crystal's structure and ground state.", "r²SCAN can give a metal moments that are too large, or that the real one lacks, and can choose the wrong order."], "structure": {"cell": {"a": 3.843, "b": 11.513, "c": 7.261}, "sites": [["Mn", "2a", 0, 0, 0], ["Ni", "2d", 0, 0, 0.5], ["Ni", "4i", 0, 0.3331, 0], ["Ni", "4j", 0, 0.3349, 0.5], ["Pt", "4l", 0, 0.5, 0.2566], ["Pt", "8n", 0, 0.1679, 0.2518]], "relaxed_in": "r²SCAN", "starting_structure": "a calculated one from the Alexandria database"}, "values": {"anisotropy_constant_MJ_per_m3": 1.66, "anisotropy_energy_meV_per_magnetic_atom": 0.28, "easy_axis": "c", "direction_is_clear_of_the_k_point_error": true, "anisotropy_field_T": 5.4, "magnetic_hardness_parameter": 1.87, "bound_on_the_energy_product_kJ_per_m3": 119, "spin_magnetisation_T": 0.77, "orbital_moments_μB": {"spins along c": {"Mn": 0.025, "Ni1": 0.064, "Ni2": 0.034, "Ni3": 0.068, "Pt1": 0.075, "Pt2": 0.075}, "spins along a": {"Mn": 0.033, "Ni1": 0.028, "Ni2": 0.008, "Ni3": 0.034, "Pt1": 0.099, "Pt2": 0.093}}}, "ground_state": {"method": "r²SCAN", "program": "dft", "energy_above_hull_meV_per_atom": 13, "magnetic_order": "ferromagnetic"}, "notes_on_the_results": {"notes": ["Spin–orbit coupling is added to the collinear state by second variation. In r²SCAN the spin moments within atomic spheres are Mn 3.91, Ni1 1.05, Ni2 0.97, Ni3 0.99, Pt1 0.37, Pt2 0.36 μB. The magnetic atoms are taken to be those of Mn, Ni1, Ni2 and Ni3.", "The easiest direction is c. Spins along a cost 0.277 meV per magnetic atom more, and along b, the hardest, 0.280. The barrier between the first two is K = 1.66 MJ/m³, to within about 0.24 from the k-points and how they are summed.", "In meV per magnetic atom, the energy along a less that along c is made of +0.367 from spin–orbit coupling in second variation with smearing, −0.082 from removing the smearing and −0.008 from the dipolar fields between the atoms (without a sample's shape). Half the change in each element's spin–orbit energy is Mn −0.099, Ni +0.327, Pt +0.127. That splits what two elements cause together equally between them, and would add up to the first part if second order were exact.", "Orbital moments are means over a site's atoms, projected on orthogonalised (Löwdin) atomic orbitals, in second variation, and positive where parallel to the atom's spin.", "The dipolar part is summed over the spin density of the run without spin–orbit coupling. It leaves out each atom's field on itself, taking an atom to be all the points that lie nearest to it.", "In its projected form, r²SCAN sees the spin density only along the direction that is being tested, so a tilt of the spins away from that direction has no exchange field.", "By the DFT code's own check, the state without spin–orbit coupling may be unstable. No lower one was sought, and it could have another anisotropy.", "The finest k-mesh has 8,100 points. The directions' energies are summed on it by tetrahedra, which have no smearing but converge more slowly with the k-mesh. The density, the spin and orbital moments and the elements' shares have a Gaussian smearing of 0.1 eV. The PAW data and the cutoff, of 627 eV, are the defaults of the DFT code."]}, "run_times": {"this_property": ["r²SCAN single point (12 atoms, 300 k-points, spin-polarised): 43 s on 8 vCPUs (Intel Xeon).", "NumPy and SciPy, dipolar sum over the spin density: 5 s on 8 vCPUs (Intel Xeon).", "r²SCAN single point with force-theorem magnetic anisotropy, continued from the converged state, 2 runs (12 atoms, 300 k-points, spin-polarised): 7.0 min (2,400-point k-mesh for the non-self-consistent bands) and 14 min (8,100-point k-mesh for the non-self-consistent bands) on 8 vCPUs (Intel Xeon).", "Together these used 2.9 vCPU-hours."]}}